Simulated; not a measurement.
{"formula": "Ca2MnIrO6", "space_group": "C2/m", "property": "plasma frequency and Fermi velocity", "method": {"name": "r²SCAN+U (U = 1.7 eV on Mn)", "program": "The DFT code and BoltzTraP2 26.3.1", "known_error": "In our tests on 28 metals, its plasma frequencies missed the measured ones by 13% in the median and were mostly too high, most of all in the magnets Fe and FeSn, at 1.7 and 2.6 times the measured."}, "notes": ["BoltzTraP2 interpolated the bands from 2457 irreducible k-points. The sums over the Fermi surface are at 300 K, without spin–orbit coupling. The plasma frequency is Drude's, unscreened. All electrons are taken to have one mean free path λ, which isn't calculated. Correlations that make electrons heavier are left out.", "These figures depend on the U, and this method can leave a real Mott insulator metallic.", "These are the figures of the magnetic order that is given, and can change much with that order.", "The remaining notes are on the crystal's structure and ground state.", "The magnetic orders were compared without spin–orbit coupling, which is strong on Ir, and can change which is lowest.", "r²SCAN+U can choose the wrong magnetic order, or give one to a crystal that really has none."], "caution": "Some of these results are doubtful; see the notes after them.", "values": {"plasma_frequency_eV": 0.48, "rms_fermi_velocity_1e5_m_per_s": 1.03, "resistivity_times_mean_free_path_1e-16_ohm_m2": 249, "lowest_plasma_frequency_eV": 0.38, "highest_plasma_frequency_eV": 0.58, "resistivity_times_mean_free_path_along_best_axis_1e-16_ohm_m2": 170, "resistivity_times_mean_free_path_along_worst_axis_1e-16_ohm_m2": 373, "spin_polarisation_of_current_percent": 100}, "structure": {"cell": {"a": 9.348, "b": 5.366, "c": 5.451, "beta": 125.35}, "sites": [["Ca", "4i", 0.2499, 0, 0.7374], ["Mn", "2a", 0, 0, 0], ["Ir", "2d", 0, 0.5, 0.5], ["O", "4i", 0.2436, 0, 0.1466], ["O", "8j", 0.0555, 0.2479, 0.3063]], "relaxed_in": "r²SCAN+U (U = 1.7 eV on Mn)", "starting_structure": "a calculated one from the Alexandria database"}, "ground_state": {"method": "r²SCAN+U", "program": "dft", "energy_above_hull_meV_per_atom": 56, "magnetic_order": "ferrimagnetic"}, "notes_on_the_results": {"notes": ["The plasma frequency is 0.58 eV along b, 0.45 at 3° from [10−1] and 0.38 at 22° from the normal to the ab plane, with a root mean square of 0.48.", "The resistivity times λ is 170 × 10⁻¹⁶ Ω m² along b, 288 at 7° from [10−1] and 373 at 27° from the normal to the ab plane, with a harmonic mean of 249.", "The mean plasma frequency is 0.48 eV for the majority spin and 0.00 eV for the minority spin, which add in squares. In these sums the two spins have 0.09 and 0.00 states per eV and atom. With one relaxation time, the current's spin polarisation is 100%, in favour of the majority spin.", "In this method it has few carriers, whose number rests on a slight overlap of the bands, so these figures are only rough.", "The remaining notes are on the crystal's structure and ground state.", "The crystal's relaxation began in space group P-1 with 10 atoms in the primitive cell, and ended within 0.03 Å of the higher symmetry of space group C2/m.", "Another structure of this formula, one from the Materials Project in space group P2_1/c, lies 27 meV per atom below the crystal.", "The crystal comes out as a metal with its U, which suits insulators: a U favours moments, and an order of charges or orbitals that would open a gap can be missed."]}, "run_times": {"this_property": ["r²SCAN+U single point with band energies, 7 runs (10 atoms, 9×9×9 k-mesh, spin-polarised): from 23 s (bands at 320 k-points) to 56 s (bands at 365 k-points) on 16 vCPUs, summing to 4.1 min.", "BoltzTraP2, band interpolation and Boltzmann transport, 3 runs (10 atoms, 5 bands): from 5 s (365 irreducible k-points) to 27 s (2,457 irreducible k-points) on 4 vCPUs (Intel Xeon), summing to 37 s.", "Together these used 68 vCPU-minutes."]}}